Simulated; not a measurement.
{"material": "amorphous Hf₅₈Mg₄₂ oxide", "nominal_atomic_percent": {"Hf": 22.48, "Mg": 16.28, "O": 61.24}, "how_its_cells_were_made": "The learned potential PET-MAD-S 1.6 cooled 6 melts of about 98 atoms (starting temperature 4100 to 4400 K) at 90 to 280 K/ps, with its pressure corrected to DFT's, to 45% of their starting temperature, and then to 300 K in a few ps. VASP, in r²SCAN+rVV10 without spin, then relaxed each glass's atoms and volume at 0 K. Springs kept the hot anions from pairing. So fast a quench leaves more disorder than a real glass has, and the composition may really crystallise or unmix.", "cell": "Number 2 of 6. One cell's values scatter about the glass's.", "atoms_in_the_cell": {"Hf": 22, "Mg": 16, "O": 60}, "structure": {"method": "A learned potential's quench, last relaxed in r²SCAN+rVV10 by our DFT code.", "cubic_cell_side_angstrom": 10.59, "positions_angstrom": {"Hf": [[7.05, 6.38, 5.15], [1.58, 9.09, 3.7], [8.73, 3.53, 3.17], [0.65, 1.14, 1.57], [3.93, 10.55, 1.84], [5.4, 1.85, 7.56], [8.62, 4.98, 10.27], [2.81, 6.82, 8.94], [3.19, 1.92, 9.83], [6.46, 8.81, 3.14], [6.22, 1.38, 4.47], [9.46, 8.08, 1.82], [8.53, 1.03, 9.13], [4.93, 4.79, 9.88], [3.58, 6.91, 1.7], [3.7, 9.48, 7.62], [3.59, 3.4, 2.22], [2.96, 1.12, 5.34], [0.64, 10.31, 6.79], [1.27, 5.83, 4.08], [6.16, 9.91, 9.77], [10.12, 6.0, 7.25]], "Mg": [[9.37, 8.21, 5.3], [1.45, 4.73, 0.63], [9.56, 8.4, 9.05], [7.19, 6.8, 8.1], [2.27, 4.14, 7.45], [6.79, 5.63, 2.02], [6.7, 9.47, 6.46], [1.6, 8.93, 0.29], [9.39, 0.78, 4.54], [8.24, 3.44, 6.73], [4.27, 4.02, 5.48], [4.13, 7.26, 5.36], [6.31, 2.62, 1.01], [10.52, 3.01, 8.77], [0.31, 3.3, 5.28], [8.29, 0.78, 1.56]], "O": [[5.23, 10.49, 3.4], [5.37, 9.43, 0.97], [4.51, 0.42, 9.02], [10.35, 4.01, 7.03], [10.44, 4.31, 10.28], [2.51, 0.4, 3.3], [6.76, 5.36, 9.41], [2.84, 8.78, 1.88], [7.06, 2.03, 2.83], [0.38, 9.84, 2.17], [9.88, 1.17, 0.1], [0.38, 7.43, 3.0], [2.15, 4.54, 5.4], [2.74, 7.34, 4.0], [2.0, 6.67, 0.33], [10.37, 8.38, 0.14], [6.35, 2.76, 6.05], [2.69, 5.23, 2.5], [5.67, 8.72, 8.18], [8.42, 6.46, 1.12], [10.57, 6.62, 5.44], [7.96, 3.83, 1.23], [2.35, 0.41, 7.55], [4.2, 2.53, 4.06], [8.09, 9.54, 9.48], [5.8, 8.25, 5.01], [8.1, 7.67, 3.78], [3.65, 2.63, 6.72], [3.18, 3.85, 0.14], [2.74, 8.82, 9.27], [0.01, 8.55, 7.43], [1.7, 2.81, 1.89], [4.86, 0.32, 6.17], [6.95, 0.58, 7.86], [7.9, 7.87, 6.56], [5.3, 4.38, 1.44], [1.28, 5.83, 8.17], [10.0, 0.93, 7.77], [3.84, 5.14, 8.27], [4.42, 1.79, 1.19], [8.04, 9.52, 2.02], [5.13, 2.83, 9.31], [5.22, 5.66, 5.39], [1.81, 2.76, 8.81], [8.45, 3.05, 8.79], [2.3, 0.44, 0.4], [1.02, 1.5, 5.43], [10.47, 9.74, 4.89], [2.47, 9.66, 5.53], [8.92, 2.66, 5.03], [7.54, 10.56, 4.88], [9.67, 1.62, 2.75], [5.52, 7.13, 2.48], [3.39, 7.6, 7.1], [7.99, 5.38, 6.63], [10.52, 4.4, 3.54], [9.03, 6.54, 8.88], [7.49, 4.97, 3.74], [4.43, 6.68, 10.44], [7.04, 1.07, 0.05]]}}, "density": {"method": "The volume that VASP's r²SCAN+rVV10 gave after the learned potential's quench.", "known_error": "It was 4% from the measured density (root mean square) in 45 oxide glasses and dense films.", "g_per_cm3": 7.38}, "thermal_conductivity": {"method": "Calculated by the harmonic theory of Allen and Feldman, in r²SCAN+rVV10 without spin, by our plane-wave PAW DFT code. That relaxed the cell's atoms again at its volume, to 0.003 eV/Å, and found its force constants by perturbation theory, at 500 eV and Γ. They were interpolated to 4×4×4 wavevectors, with the long-ranged forces of the Born charges. A mode's diffusivity sums its couplings to the others by the heat flux, and we gave that sum's delta function a Gaussian's standard deviation of 1.2 meV, which is four spacings of the lower half of the modes. The modes have Bose–Einstein statistics, and the structure is frozen at every temperature. Anharmonicity, the long free paths of sound waves, any electrons' heat and a film's interfaces are left out.", "known_error": "It usually reads low, and it failed its check on films. For about 55 bulk oxide glasses at room temperature, it gave a median 0.8 of the measured value, and 0.65 to 1.1 for eight in ten. About a quarter of those were measured as diffusivities, which we multiplied by our own heat capacities. For 19 oxide and nitride films the median was 0.8 too, but that range was 0.5 to 1.6, and it predicted the changes between one laboratory's films no better than assuming none. In–Zn and In–Ga–Zn oxides read 0.45 to 0.75, and no oxide of Hf or Zr could be checked. Other temperatures are nearly unchecked, and the cold values can be much lower still, as Si₃N₄'s was at 100 K.", "cautions": ["Some of these results are doubtful; see the notes after them."], "at_300_k_w_per_m_k": 0.817, "along_x_y_and_z_at_300_k_w_per_m_k": [0.834, 0.801, 0.817], "by_temperature_w_per_m_k": {"100 K": 0.392, "150 K": 0.551, "200 K": 0.671, "250 K": 0.756, "300 K": 0.817, "400 K": 0.892, "500 K": 0.934, "600 K": 0.959}, "notes_on_the_results": {"cautions": ["In this cell, some interpolated modes away from Γ are imaginary, and are left out."]}}, "dielectric_response": {"method": "Perturbation theory in r²SCAN+rVV10 by our DFT code, on a shifted 2×2×2 mesh, with the ions' part from the harmonic modes at Γ. One soft mode can dominate that part in a cell.", "known_error": "These weren't themselves checked against measurements. In 356 oxide cells both constants were a median 2% above those of a method in VASP, whose static constant erred by about 25% against measured oxides. That one was 1.6 to 1.8 times too high for five of nine films with much La or Zr, and only 0.4 to 0.6 of the four highest measured constants, those of Nb₂O₅, SrTa₂O₆, LaLuO₃ and a bismuth borate.", "electronic_dielectric_constant": 3.81, "static_dielectric_constant": 18.5, "mean_born_charges_e": {"Hf": 4.75, "Mg": 2.13, "O": -2.31}}, "notes_on_the_results": {"remarks": ["1 of the 6 melts showed Bragg peaks at first, and ended amorphous only when cooled again, faster."]}, "run_times": ["r²SCAN+rVV10 relaxation, perturbation theory with a field and Allen–Feldman sums in our DFT code (98 atoms): 584 s on 16 vCPUs (AMD EPYC)."]}